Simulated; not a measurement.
{"formula": "Ca3LaZn4", "space_group": "P4/mmm", "property": "optical response and colour of a metal", "method": {"name": "r²SCAN", "program": "dft", "known_error": "In our tests on 21 metals, its reflectance near 633 nm missed the measured one by 4 percentage points in the median, but by 19 to 28 in copper, TiN and AuAl₂, and in an earlier test by 38 in VN."}, "notes": ["The spectrum is that of independent particles, without local fields or spin–orbit coupling. The free electrons' damping isn't calculated, but taken as 0.1 eV. The transitions between bands are smeared by 0.1 eV, and their lifetimes, which would smooth peaks and dips, are left out.", "A reflectance is a flat surface's at normal incidence, and the colour is that of its mirror reflection in daylight. They and ε are means over polarisations. The film is free-standing and has that mean ε, and the sunlight is AM1.5G. The sphere is far smaller than the wavelength, and a value for a range is a mean over photon energy. The dip is the lowest clear local minimum from 390 to 750 nm, and its place is only rough.", "r²SCAN misplaces the f levels of La, so the transitions from or to them are unreliable.", "The lowest plasmon is taken as the first energy at which ε₁ rises through zero with an ε₂ under 2, or under 5 if that zero is sharp. The strongest peak of energy loss can lie far higher. Over 8 eV ε₁ often grazes zero, so the plasmon can be many eV wide, and another zero could have counted. Its energy hasn't been tested against measurement."], "structure": {"cell": {"a": 5.237, "c": 7.28}, "sites": [["Ca", "1a", 0, 0, 0], ["Ca", "1b", 0, 0, 0.5], ["Ca", "1c", 0.5, 0.5, 0], ["La", "1d", 0.5, 0.5, 0.5], ["Zn", "4i", 0, 0.5, 0.2513]], "relaxed_in": "r²SCAN", "starting_structure": "a calculated one from the Alexandria database"}, "values": {"unscreened_plasma_energy_of_free_electrons_eV": 3.92, "least_unscreened_plasma_energy_over_polarisations_eV": 3.53, "polarisation_of_plasmon_and_onset": "across c", "lowest_plasmon_eV": 9.6, "interband_onset_eV": null, "reflectance_percent": {"450 nm": 55, "550 nm": 65, "633 nm": 58, "650 nm": 57}, "permittivity_at_633_nm": {"ε1": -5.4, "ε2": 16}, "dip_in_reflectance": {"wavelength_nm": 660, "reflectance_percent": 57}, "interband_ε2": {"0.5 eV": 86, "0.75 eV": 59, "1 eV": 26, "1.25 eV": 17, "1.5 eV": 15, "2 eV": 16, "3 eV": 5.7, "5 eV": 3.9}, "plasmonic_quality_−ε1/ε2_at_633_nm": 0.34, "colour_CIELAB": {"L*": 84, "a*": -8, "b*": 6, "C*": 10}, "sunlight_absorbed_by_an_opaque_piece_percent": 34, "daylight_through_a_10_nm_film_percent": 31, "width_of_hyperbolic_range_eV": 0.0, "absorption_of_a_small_sphere_in_water_um2_per_um3": {"400 to 700 nm": 29, "700 to 1350 nm": 6.7}, "mean_interband_ε2_from_800_to_2500_nm": 37}, "ground_state": {"method": "r²SCAN", "program": "dft", "energy_above_hull_meV_per_atom": 14, "magnetic_order": "none"}, "notes_on_the_results": {"notes": ["The free electrons' plasma energy is 3.92 eV (4.1 across c and 3.5 along c). The plasmon is given for light polarised across c, where the crystal conducts best. With the transitions between bands, the lowest plasmon lies at 9.60 eV, where that polarisation's ε₁ rises through zero and ε₂, with the free electrons' part, is 1.0.", "Up to 8 eV, the mean ε₂ of the transitions between bands has a local peak of 7.6 at 4.1 eV. For light polarised across c, the ε₂ of the transitions between bands is already over 1 at 0.3 eV, the lowest energy that is looked at, so no onset is given. A clear window, in which it stays under 1 just above the plasmon, is looked for only where the plasmon lies under 5 eV.", "At 633 nm, depending on the polarisation, it reflects 55% across c and 62% along c, a contrast of 7 points.", "Between 0.5 and 5 eV, a small sphere of it in water absorbs with its most prominent peak at 3.36 eV, where its cross-section for each volume is 66 μm² per μm³ and ε is −2.2 + 4.8i for the polarisation that absorbs most. By 5 eV that cross-section has risen further, to 128. The sphere's plasmon needs ε₁ near −3.5 and a small ε₂.", "From 3.60 eV to 3.69 eV, ε₁ is negative for one polarisation and positive for another. But to count as hyperbolic it has to be larger in size than ε₂ in both, and no such range is 0.05 eV wide. Within that stretch it comes nearest at 3.64 eV, where ε is −0.68 + 5.9i across c and 0.06 + 6.4i along c."]}, "run_times": {"this_property": ["r²SCAN single point with independent-particle optics (8 atoms, 294 k-points, 147-point k-mesh for the optics, 129 bands, k·p interpolation between the k-points): 68 s on 4 vCPUs (AMD EPYC)."]}}